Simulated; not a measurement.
{"kind": "a ferroelectric domain wall in a random alloy", "material": "Al₀.₅₇₄Mg₀.₂₁₃Zr₀.₂₁₃N", "phase": "wurtzite (P6₃mc), whose non-polar parent has flat hexagonal layers. That phase is assumed, and needn't be the stable one, nor switch in practice", "condition": "on its own relaxed lattice", "wall": "180° wall on (10-10), the zigzag inversion boundary IDB*", "method": "Plane-wave PAW DFT at 0 K, with no applied field and no zero-point energy, in the DFT code, whose builds are named with the runs below. The main method is r²SCAN+rVV10, on whose forces the structures were relaxed. The periodic cell has 216 sites and two walls, and is 26 Å long. It holds one random arrangement (number 1), with the guests spread evenly over the planes, and its lattice is the single domain's, relaxed in the host's shape. The wall's energy is the mean of four walls, from two cells in which the domains have changed places, so that the alloy's local preference for either domain cancels. One wall was then put at four places, 2.8 Å apart, which climbing elastic bands join, with the wall held flat, so that all the rows of atoms in one plane reverse together. A wall that moves row by row meets lower barriers. The learned potential PET-MAD proposed starts and steps. It relaxed 6 shaken copies of each single domain, 11 of each place of the wall and several starting paths for each band, and DFT tried the lowest. A copy of a single domain in which a row had reversed wasn't counted, though in a rich alloy one can be lower. The values in r²SCAN, PBEsol, LDA and HSE06 are single points on the main method's structures, stretched as each one's lattice of the pure host is, which tend to agree better than separate relaxations would. In a rich alloy the pure host's stretch leaves the other methods under stress. The DFT code's energies are on a shifted 2×2×1 k-mesh, at a cutoff of 540 eV (510 in HSE06). Its search for lower electronic states was on for each of those points, which were closed shells, without spin.", "numerical_checks": "One arrangement in a small cell is only a sample. Along one series of AlScN the wall's energy strayed from a smooth trend by up to about 20%. Barriers hold only for the cell that is named, since in AlN eight lone defects' effects on one changed by 100% of their mean size, on average, in a cell of twice the area.", "series": ["The 180° wall on (10-10), the zigzag inversion boundary IDB*, in AlN alloyed with Mg and Zr in the ratio 1:1, in arrangement 1, changing the share of its Al that is replaced", "The 180° wall on (10-10), the zigzag inversion boundary IDB*, in AlN with about 42% of its Al replaced, in arrangement 1, changing the guests"], "lab_check": "No measured barrier or binding energy was found, nor any directly measured wall energy, so those are unchecked. The main method met five of six marks on walls' structure and gap, which were set beforehand. At GaN's (10-10) wall one domain's Ga layers lie 7.5 pm along c from the other's N layers, against a measured 8 ± 1 (7% less), and the wall expands by 4.7 pm, against 0 ± 4, which is the miss (1.7% of the planes' spacing; Labat et al., doi:10.1021/acsnano.5b03857). That plane is lower than (11-20), as is seen. The gap there is unchanged within 0.4%, where luminescence suggests a fall of 0.55% (arXiv:1607.04036). That met its mark only barely, so small changes of a gap shouldn't be trusted. In GaN with 31% Sc, the steps between facing columns are 2% larger for the metals, and 15% smaller for N, than those imaged in a film that its authors modelled at that share (arXiv:2312.08645).", "doubts": ["Some of these results are doubtful; see the notes after them."], "wall_energy_mJ_per_m2": {"r²SCAN+rVV10": 178, "r²SCAN": 171, "PBEsol": 166, "LDA": 174, "HSE06": 166}, "mean_barrier_of_the_three_steps_in_both_directions_mJ_per_m2": {"r²SCAN+rVV10": 230, "r²SCAN": 229, "PBEsol": 207, "LDA": 218, "HSE06": 223}, "agreement": "The methods agree on the sign of the wall's energy, and span 7% of the largest value. The methods agree on the sign of the mean barrier to one step of the wall, and span 10% of the largest value.", "frame": "The wall lies in the xy plane, with the domain A above it and B below, and a step moves it upwards, so that B grows. From the non-polar parent, A's cations are shifted against its anions towards +x, and B's towards −x, and at a 90° wall both towards +z as well. A row is a line of atoms along x.", "steps": [{"band": 1, "cations_in_the_rows_that_reverse": {"Zr": 3, "Al": 7, "Mg": 2}, "barrier_upwards_and_downwards_eV": {"r²SCAN+rVV10": [1.581, 1.729], "r²SCAN": [1.597, 1.731], "PBEsol": [1.418, 1.572], "LDA": [1.452, 1.617], "HSE06": [1.547, 1.684]}}, {"band": 2, "cations_in_the_rows_that_reverse": {"Al": 6, "Mg": 3, "Zr": 3}, "barrier_upwards_and_downwards_eV": {"r²SCAN+rVV10": [1.556, 1.239], "r²SCAN": [1.553, 1.232], "PBEsol": [1.396, 1.085], "LDA": [1.438, 1.144], "HSE06": [1.503, 1.186]}}, {"band": 3, "cations_in_the_rows_that_reverse": {"Al": 7, "Mg": 3, "Zr": 2}, "barrier_upwards_and_downwards_eV": {"r²SCAN+rVV10": [1.105, 1.347], "r²SCAN": [1.092, 1.342], "PBEsol": [1.0, 1.264], "LDA": [1.06, 1.308], "HSE06": [1.037, 1.31]}}], "in_r²SCAN+rVV10": {"lattice_Å": {"a": 3.29, "c": 5.029}, "shift_between_the_domains_as_a_share_of_the_pure_host's": 0.891, "wall's_area_in_the_cell_Å2": 99.3, "pure_host's_wall_energy_mJ_per_m2": 257, "bonds_and_charges": {"about": "An ion's neighbours are the counter-ions within 1.27 times the mean of its three shortest bonds.", "in_a_single_domain": {"Al": {"ions_by_number_of_neighbours": {"4": 62}, "shortest_mean_longest_bond_Å": [1.794, 1.913, 2.057], "least_and_most_Bader_charge": [2.48, 2.5]}, "N": {"least_and_most_Bader_charge": [-2.5, -1.88]}, "Mg": {"ions_by_number_of_neighbours": {"4": 22, "5": 1}, "shortest_mean_longest_bond_Å": [1.985, 2.086, 2.475], "least_and_most_Bader_charge": [1.69, 1.71]}, "Zr": {"ions_by_number_of_neighbours": {"4": 20, "5": 3}, "shortest_mean_longest_bond_Å": [1.933, 2.085, 2.588], "least_and_most_Bader_charge": [2.24, 2.34]}}, "within_2.9_Å_of_the_walls": {"Al": {"ions_by_number_of_neighbours": {"4": 27}, "shortest_mean_longest_bond_Å": [1.77, 1.911, 2.046], "least_and_most_Bader_charge": [2.48, 2.5]}, "N": {"least_and_most_Bader_charge": [-2.5, -1.88]}, "Mg": {"ions_by_number_of_neighbours": {"4": 9, "5": 1}, "shortest_mean_longest_bond_Å": [1.967, 2.094, 2.45], "least_and_most_Bader_charge": [1.69, 1.71]}, "Zr": {"ions_by_number_of_neighbours": {"4": 10, "5": 1}, "shortest_mean_longest_bond_Å": [1.956, 2.082, 2.612], "least_and_most_Bader_charge": [2.27, 2.32]}}}}, "gap_on_the_k-mesh,_which_misses_Γ,_in_a_single_domain_and_with_the_walls_eV": {"r²SCAN+rVV10": [2.55, 2.42], "HSE06": [3.36, 3.22]}, "structure_in_r²SCAN+rVV10": {"about": "The atoms within 2.9 Å of the plane where the domains were joined, in Å.", "cell": [[10.058, 0.0, 0.0], [0.0, 9.869, 0.0], [-0.152, 1.579, 25.692]], "atoms": ["Zr -0.187 6.415 -1.897", "N 2.733 6.661 -1.866", "Al -0.281 0.034 -1.993", "N 2.670 -0.203 -2.011", "Al -0.361 3.288 -1.957", "N 2.904 3.369 -2.070", "Al 4.707 6.497 -1.906", "N 7.782 6.389 -2.005", "Mg 4.778 0.044 -2.032", "N 7.885 0.136 -1.821", "Al 4.782 3.323 -1.998", "N 7.795 3.303 -1.931", "Al 2.180 8.220 -1.000", "N 0.139 8.250 -0.866", "Zr 2.323 1.657 -1.132", "N 0.253 1.661 -1.275", "Mg 2.374 4.881 -0.884", "N 0.145 4.769 -0.831", "Zr 7.378 8.256 -1.030", "N 5.312 8.092 -1.082", "Al 7.214 1.728 -1.002", "N 5.308 1.774 -1.087", "Al 7.162 4.816 -1.038", "N 5.225 4.946 -0.996", "Al 0.368 8.174 1.047", "N 2.407 8.136 0.910", "Mg 0.000 1.742 0.851", "N 2.178 1.746 0.882", "Al 0.395 4.902 1.063", "N 2.224 5.048 1.070", "Zr 5.011 8.259 0.969", "N 7.206 8.387 1.060", "Mg 5.338 1.724 0.930", "N 7.610 1.668 0.915", "Al 5.278 4.854 0.916", "N 7.239 4.809 0.877", "Zr 2.538 10.029 1.969", "N -0.113 9.723 1.972", "Mg 2.738 3.363 1.978", "N -0.279 3.466 2.019", "Al 2.818 6.471 1.938", "N -0.232 6.598 1.912", "Al 7.976 9.974 1.931", "N 4.593 9.965 1.933", "Al 7.917 3.278 1.897", "N 4.790 3.394 1.860", "Zr 7.751 6.520 1.916", "N 4.811 6.444 1.944"]}, "notes_on_the_results": {"doubts": ["Band 1 didn't fully converge, and the largest force at its top is 0.02 eV/Å."]}, "run_times": ["r²SCAN+rVV10 relaxation of the unit cell, with starts or steps proposed by the learned potential PET-MAD, and its Berry phases (4 atoms): 26 s on 8 vCPUs (AMD EPYC).", "r²SCAN+rVV10 relaxations and elastic bands of a clean wall in the DFT code, with starts or steps proposed by the learned potential PET-MAD (36 atoms): 259 s on 8 vCPUs (AMD EPYC).", "r²SCAN+rVV10 single points, with a search for lower electronic states (36 atoms): 39 s on 8 vCPUs (AMD EPYC).", "r²SCAN+rVV10 relaxations of the alloy's two single domains, in the DFT code, with starts or steps proposed by the learned potential PET-MAD (216 atoms): 413 s on 16 vCPUs (AMD EPYC).", "r²SCAN+rVV10 relaxations of the alloy with the wall at one place, in the DFT code, with starts or steps proposed by the learned potential PET-MAD, 5 runs (216 atoms): 385 to 552 s each on 16 vCPUs (AMD EPYC).", "r²SCAN+rVV10 elastic bands of one step of the wall, in the DFT code, with starts or steps proposed by the learned potential PET-MAD, 3 runs (216 atoms): 1,895 to 3,012 s each on 16 vCPUs (AMD EPYC).", "r²SCAN+rVV10 single points, with a search for lower electronic states (216 atoms): 1,641 s on 16 vCPUs (AMD EPYC).", "r²SCAN relaxation of the unit cell, with starts or steps proposed by the learned potential PET-MAD, and its Berry phases (4 atoms): 22 s on 8 vCPUs (AMD EPYC).", "r²SCAN single points, with a search for lower electronic states (216 atoms): 1,381 s on 16 vCPUs (AMD EPYC).", "PBEsol relaxation of the unit cell, with starts or steps proposed by the learned potential PET-MAD, and its Berry phases (4 atoms): 20 s on 8 vCPUs (AMD EPYC).", "PBEsol single points, with a search for lower electronic states (216 atoms): 402 s on 16 vCPUs (AMD EPYC).", "LDA relaxation of the unit cell, with starts or steps proposed by the learned potential PET-MAD, and its Berry phases (4 atoms): 17 s on 8 vCPUs (AMD EPYC).", "LDA single points, with a search for lower electronic states (216 atoms): 451 s on 16 vCPUs (AMD EPYC).", "HSE06 relaxation of the unit cell, with starts or steps proposed by the learned potential PET-MAD (4 atoms): 19 s on 8 vCPUs (AMD EPYC).", "HSE06 single points, with a search for lower electronic states (216 atoms): 163 s on one H200."]}